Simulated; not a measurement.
{"formula": "Hf2RuGa2", "space_group": "P4/mbm", "property": "magnetic ground state among collinear orders", "method": {"name": "r²SCAN", "program": "dft", "known_error": "On metals with no moment on V to Ni or in an f shell in our tests, it told rightly whether a magnet has a net moment or is an antiferromagnet in 4 of 7, gave moments to 7 of 18 that have no magnetic order, and made weak magnets' moments several times too large. Its competing phases and elements may have used any of our builds. Put on one zero, their energies agreed within 0.13 meV per atom in nine of ten, but about one magnetic run in fifty ended in another state."}, "notes": ["The moments are spins alone, and a site's is that within a sphere whose radius is about 0.4 of its atom's shortest bond.", "The values with spin–orbit coupling rest on a further run, with no atom moved and the spins started along c. All the others leave it out.", "The polarisation is averaged over about 0.1 eV.", "The magnetic orders were compared without spin–orbit coupling, which is strong on Ru, and can change which is lowest."], "caution": "Some of these results are doubtful; see the notes after them.", "structure": {"cell": {"a": 6.69, "c": 3.792}, "sites": [["Hf", "4g", 0.1735, 0.6735, 0], ["Ru", "2b", 0, 0, 0.5], ["Ga", "4h", 0.3692, 0.8692, 0.5]], "relaxed_in": "r²SCAN", "starting_structure": "a calculated one from the Alexandria database"}, "values": {"magnetic_order": "ferromagnetic", "kind_of_order_is_decided_in_this_method": false, "net_moment_μB_per_formula_unit": 0.23, "magnetisation_T": 0.031, "site_moments_μB": {"Ru": 0.34}, "spin_polarisation_at_fermi_level_percent": 8, "with_spin_orbit": {"sizes_of_spin_moments_μB": {"Ru": 0.34}, "net_spin_moment_μB_per_formula_unit": 0.23}, "without_it_on_the_same_k_points": {"sizes_of_spin_moments_μB": {"Ru": 0.35}, "net_spin_moment_μB_per_formula_unit": 0.24}, "list_of_orders": [{"order": "parallel spins", "energy_meV_per_magnetic_atom": 0}, {"order": "spins opposed in all of the Ru–Ru pairs at 4.73 Å and none at 6.69 Å", "energy_meV_per_magnetic_atom": 0.6}, {"order": "spins opposed in half of the Ru–Ru pairs at 4.73 Å and half at 6.69 Å", "energy_meV_per_magnetic_atom": 0.9}, {"order": "spins opposed in half of the Ru–Ru pairs at 4.73 Å and all at 6.69 Å", "energy_meV_per_magnetic_atom": 1.5}]}, "ground_state": {"method": "r²SCAN", "program": "dft", "energy_above_hull_meV_per_atom": 45}, "notes_on_the_results": {"notes": ["By their coarse meshes of k-points, the list's energies can be several meV off.", "The magnetic order is undecided, since the lowest states are too close to rank with confidence. The values are for one of them. DFT often gives a metal weak moments that the real one lacks, so this one's may not be real.", "This is the lowest state found from ten collinear starts. The list's distances and energies, per Ru, are from rougher runs with fewer k-points, on the structure relaxed from parallel spins. With the full k-points, and relaxed only where that promised a gain, the best other state lies 0.4 meV per Ru higher. The list leaves out the state without moments, which lies at +15.5."]}}